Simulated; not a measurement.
{"film": "amorphous Ga–Zn oxide (Ga:Zn = 1:2)", "defect": "one added H", "series": "Added H atoms in amorphous Ga–Zn oxide (Ga:Zn = 1:2), from site to site", "method": "Plane-wave PAW DFT in our DFT code, at the one k-point (¼, ¼, ¼) and at the film's own fixed lattice. r²SCAN found the structures, with the middle of a smooth cutoff at 330 eV in the searches and then at 540 eV. HSE06, DD-PBE0 and HISS are single points at those structures, at 510 eV. DD-PBE0 has 1/ε∞ = 0.302 of exact exchange, by the film's calculated ε∞, and HISS is a double range-separated hybrid. An even number of electrons was relaxed without spin, and then tested for a lower magnetic state in r²SCAN, but in the hybrids only at saddles with a narrow gap. \"HSE06, relaxed\" is no single point, but has each structure converged again in HSE06. At each charge DFT relaxed starting structures about the site, and for a full shell that stayed there a learned potential proposed more. The lowest form at the site was taken, which needn't be the lowest in the cell. Where hops were searched, it then settled, step by step, into any lower minimum that it reaches with its electrons kept, either over less than 0.2 eV or, if that minimum is no hop away, by a way no higher than its lowest hop. Values are for the settled form unless they say otherwise. H was searched throughout one sphere, of radius 3.5 Å about an O, so its forms lie at different places. At +1 it's a hydroxyl. At −1 it was searched as H⁻ on metal, and separately as a hydroxyl beside two electrons that metals trap within 4.2 Å of the H, and a level takes the lower of those in each method unless it says otherwise. That second search mostly began by drawing two metals together as the O between them made way. It had no learned potential, hops or settling, so how fast its form arises is unknown, and charge 0 wasn't started from it. A hop moves an O or H by over 1.5 Å to another site, or changes what an H is bonded to. It keeps any trapped electrons at every minimum and saddle on its way, and in r²SCAN has a barrier back of at least 0.15 eV. Its barrier is r²SCAN's highest saddle over the start, with no zero-point energy or correction for images. Where it has several, those within 0.1 eV of that one were tested too, and some lower ones, as where its prefactor is large. Its rate adds the waiting time over any of them that lengthens the wait by a quarter or more in some method. An untested one may still be the slowest. A rate is along that one way, and counts no time in any minimum but the start. A hop's end may fall further. A single hop may be undone, so these aren't the activation energies of diffusion. Climbing-image nudged elastic bands (NEBs) ran towards the likeliest neighbouring minima. A saddle was sought at each hump, and any that converged was relaxed down both sides, until saddles, or NEBs with no hump, joined the two ends, or a few rounds had run. The lowest hops found are given, with each sort of end in turn. Rates are from harmonic transition-state theory with quantum modes and no thermal expansion, times Skodje and Truhlar's tunnelling factor for a parabolic barrier. A prefactor is one saddle's rate divided by exp(−barrier/kT), so it includes the zero-point energy, which the barrier leaves out. Every method's rate has r²SCAN's prefactor, in which any other mode within 15 cm⁻¹ of zero counts as 15. The modes are the whole cell's, at the lower cutoff. Structures and charges are r²SCAN's. In, Ga and Zn count as bonded to O within 2.65, 2.35 and 2.5 Å, and to H within 2.45, 2.2 and 2.25. A bond to O is broken or made if it passes that by 0.15 Å on both sides. Coordinates are in Å from the O, the vacant site, the H or the middle of two H.", "film's_making": "The film is modelled by 7 cubic, periodic and stoichiometric cells of 156 atoms, with no surface and no hydrogen of their own. A learned potential cooled each from a melt, at 30 K/ps from 1,900 to 700 K, at no pressure. Most compositions were cooled more slowly, but those like this one then tend to crystallise. 1 more of this film's cells was dropped for beginning to crystallise. r²SCAN relaxed the cells to zero pressure, though a cube keeps a shear stress of about 1 GPa, and aged them: it put a vacancy (neutral, and +2) or a proton at each O, or a hydride beside each metal atom, relaxed, undid that and relaxed again, and kept any form that was over 0.04 eV lower with no O–O or metal–metal bond. A wider search can still find lower ones. A sputtered or ALD film isn't made so, and its structure may differ.", "known_errors": "At 34 sites r²SCAN's search was repeated with twice the effort and another seed. Of their 50 lowest barriers, 37 stayed within 0.05 eV. The rest moved by a median of 24%, and three several-fold, mostly as the defect began in another form. At the full cutoff and with opposite finite differences, 12 hops' r²SCAN prefactors moved by 0.08 of a decade (root mean square; 20%), but the harmonic approximation itself wasn't tested. Converged again in cells eight times as large, in r²SCAN at the lower cutoff, 61 barriers moved by 0.10 eV (root mean square; 12% of their mean), and most where the defect rearranges the film widely. Nine more had saddles whose filled level lay over r²SCAN's conduction edge or within 0.3 eV of it, and at least four of those ionised. Even with their electrons kept at the defect, the nine fell by 25% on average (17% in HSE06 at those structures), and two by over 75%. At the same structures, 31 r²SCAN barriers differed in VASP by 0.05 eV (root mean square; 6%). Against the RPA at the same structures, 36 barriers of defects with H were on average 12% lower in r²SCAN, and 7 to 8% in HSE06 and DD-PBE0, while HISS's scattered by 12%. For 24 of bare vacancies, the root mean square difference was 5% in HSE06 and DD-PBE0, 10% in r²SCAN and 14% in HISS. ", "lab_check": "We found no measurement of single hops in a film, or of H⁻'s, so only H⁺'s long-range diffusion was tested. For H⁺ in crystalline In₂O₃, HSE06's diffusivity at 450 °C was 6 times the measured one, within our bar of 30 times, but its activation energy was 44% (0.21 eV) too high, which misses our bar of 25%. In amorphous InGaZnO₄, HSE06's diffusivity (a geometric mean of eight cells) was off from four measured ones by a factor of 12 (from the logarithms' root mean square), within the bar of 30, being about 12 times too low at 100 °C and 19 times too high at 400. Its activation energy was 54% (0.44 eV) over the slope through those four, which misses the bar of 25%, and the other methods' were 46 to 68% over. The search was widened after the first comparison, in which HSE06 had a factor of 14 and 61%. The four are from one study, by way of a later paper's figure, of films rich in H whose ratio we took to be 1:1:1, and don't lie on one line: deuterium's slope up to 200 °C is 0.89 eV, and H's from 300 °C is 1.29. In crystalline ZnO, where we set no bar as measured slopes disagree, HSE06's diffusivity at 300 °C was about 85 times two measured ones, which traps may lower. Models of films' anneals and transistors' drift that were built on like calculations have missed their tests against measurements.", "cell": {"atoms": "Ga24 Zn48 O84", "side_Å": 12.56, "film's_density_g/cm³": 5.14}, "site": "cell 4, site 152, an O that was chosen at random, apart from its cell's others", "charges": [{"charge": "+1", "start": {"hydrogen_is": "a hydroxyl", "hydrogen": [{"nearest_O_Å": 0.984, "next_O_Å": 1.71, "between_those_O_Å": 2.69, "nearest_O's_metals": "Zn at 1.91 Å (4 O), Zn at 1.96 Å (4 O)", "Bader_charge_e": 0.6}]}, "search": "16 relaxations at neighbouring places, 40 NEBs and 50 saddles", "hops": [{"hop": "the proton moves to another O", "saddles_on_the_way": 3, "H_moves_Å": [3.84], "film's_change": {"furthest_move": "Zn by 1.31 Å", "move_over_0.5_Å": "3 Zn and 3 O", "bonds_broken": "4 Zn–O", "bonds_made": "4 Zn–O"}, "saddle": {"its_unstable_mode_moves_most": "H", "hydrogen": [{"nearest_O_Å": 1.23, "next_O_Å": 1.26, "between_those_O_Å": 2.48, "nearest_O's_metals": "Zn at 1.95 Å (4 O), Zn at 2.01 Å (3 O), Zn at 2.10 Å (4 O)", "Bader_charge_e": 0.61}], "atoms_within_3.5_Å_of_the_moving_H_xyz": "H 0.00 0.00 0.00; O -1.08 0.52 0.26; O 0.97 -0.67 -0.45; Zn -1.25 0.94 -1.64; Ga 1.80 -1.09 1.15; Zn -2.07 -1.22 0.07; Ga 0.34 -1.74 -1.84; O -0.89 -2.63 -0.23; O 2.40 0.67 1.38; O 0.43 -1.88 2.13; O -1.27 -0.95 -2.45; O 0.36 1.60 -2.47; Zn -1.47 1.73 1.93; O 1.82 2.88 -0.14"}, "end": {"hydrogen_is": "a hydroxyl", "hydrogen": [{"nearest_O_Å": 0.987, "next_O_Å": 1.87, "between_those_O_Å": 2.78, "nearest_O's_metals": "Ga at 1.90 Å (4 O), Ga at 1.92 Å (5 O)", "Bader_charge_e": 0.62}]}, "end_over_the_start_eV": {"r²SCAN": 0.15, "HSE06": 0.24, "DD-PBE0": 0.31, "HISS": 0.47, "HSE06, relaxed": 0.25}, "barrier_eV": {"r²SCAN": 0.74, "HSE06": 0.84, "DD-PBE0": 0.92, "HISS": 1.13, "HSE06, relaxed": 0.85}, "barrier's_range_across_methods": {"eV": 0.39, "percent_of_their_mean": 44}, "notes": ["It has no rates, as the start or the saddle has another imaginary mode, or the saddle none."]}, {"hop": "the proton moves to another O", "saddles_on_the_way": 2, "H_moves_Å": [2.53], "film's_change": {"furthest_move": "Zn by 1.88 Å", "move_over_0.5_Å": "2 Zn and 2 O", "bonds_broken": "4 Zn–O", "bonds_made": "5 Zn–O"}, "saddle": {"its_unstable_mode_moves_most": "H", "hydrogen": [{"nearest_O_Å": 1.214, "next_O_Å": 1.3, "between_those_O_Å": 2.51, "nearest_O's_metals": "Ga at 1.90 Å (4 O), Zn at 2.05 Å (4 O), Zn at 2.10 Å (5 O)", "Bader_charge_e": 0.62}], "atoms_within_3.5_Å_of_the_moving_H_xyz": "H 0.00 0.00 0.00; O -0.49 0.44 -1.02; O 0.46 -0.49 1.11; Ga -1.46 1.94 -0.38; Zn 2.33 -0.67 0.69; Zn -0.12 -2.44 0.73; O 2.50 0.05 -1.09; O -0.31 2.61 0.94; Zn 0.94 1.25 -2.33; Zn -1.26 -0.82 -2.45; O 0.61 -2.56 -1.21; Zn 0.27 0.34 2.96; O 1.69 2.75 -1.13", "imaginary_wavenumber_cm⁻¹": 1018}, "end": {"hydrogen_is": "a hydroxyl", "hydrogen": [{"nearest_O_Å": 0.977, "next_O_Å": 2.38, "between_those_O_Å": 3.32, "nearest_O's_metals": "Ga at 1.95 Å (4 O), Zn at 2.11 Å (5 O), Zn at 2.16 Å (4 O)", "Bader_charge_e": 0.61}]}, "end_over_the_start_eV": {"r²SCAN": 0.53, "HSE06": 0.61, "DD-PBE0": 0.67, "HISS": 0.84, "HSE06, relaxed": 0.62}, "barrier_eV": {"r²SCAN": 0.84, "HSE06": 0.95, "DD-PBE0": 1.04, "HISS": 1.26, "HSE06, relaxed": 0.96}, "barrier's_range_across_methods": {"eV": 0.43, "percent_of_their_mean": 42}, "zero-point_change_eV": -0.2, "other_saddles_that_slow_it": [{"over_r²SCAN's_highest_eV": {"r²SCAN": -0.11, "HSE06": -0.13, "DD-PBE0": -0.17, "HISS": -0.23}, "imaginary_wavenumber_cm⁻¹": 87, "zero-point_change_eV": -0.08, "prefactor_THz": {"100 °C": 93.0, "250 °C": 69.0, "400 °C": 62.0}}], "rates": {"100 °C": {"prefactor_THz": 8700.0, "log10_of_the_rate_per_second": {"r²SCAN": 4.0, "HSE06": 2.7, "DD-PBE0": 1.7, "HISS": -1.1, "HSE06, relaxed": 2.6}, "range_in_decades": 5.1, "H's_rate_over_D's": 1.8}, "250 °C": {"prefactor_THz": 1600.0, "log10_of_the_rate_per_second": {"r²SCAN": 6.6, "HSE06": 5.7, "DD-PBE0": 5.0, "HISS": 3.0, "HSE06, relaxed": 5.6}, "range_in_decades": 3.6, "H's_rate_over_D's": 1.6}, "400 °C": {"prefactor_THz": 710.0, "log10_of_the_rate_per_second": {"r²SCAN": 8.1, "HSE06": 7.4, "DD-PBE0": 6.9, "HISS": 5.3, "HSE06, relaxed": 7.3}, "range_in_decades": 2.8, "H's_rate_over_D's": 1.5}}, "notes": ["Its rates, and H's over D's (in r²SCAN), count the other saddle given too, while the barrier and the prefactor beside them are those of r²SCAN's highest alone. A height over it is from single points at both saddles, as the search left them, with spin tested only at a narrow gap. Relaxed HSE06 takes HSE06's."]}, {"hop": "the proton moves to another O", "saddles_on_the_way": 2, "H_moves_Å": [0.97], "film's_change": {"furthest_move": "Zn by 2.12 Å", "move_over_0.5_Å": "1 Zn", "bonds_broken": "2 Zn–O", "bonds_made": "4 Zn–O"}, "saddle": {"its_unstable_mode_moves_most": "H", "hydrogen": [{"nearest_O_Å": 1.228, "next_O_Å": 1.23, "between_those_O_Å": 2.38, "nearest_O's_metals": "Zn at 1.95 Å (4 O), Zn at 1.98 Å (4 O), Zn at 2.01 Å (4 O)", "Bader_charge_e": 0.59}], "atoms_within_3.5_Å_of_the_moving_H_xyz": "H 0.00 0.00 0.00; O 1.08 0.58 -0.03; O -0.68 -1.01 0.20; Zn 1.39 -1.36 0.23; Ga -0.98 -0.79 2.02; Zn 1.52 0.60 -1.93; Zn 1.12 1.61 1.70; Zn -2.58 -0.25 -0.27; O 0.56 -0.01 2.77; O -2.35 0.45 1.67; O -2.64 0.24 -2.06; O 0.25 1.76 -2.94; O 1.53 -1.23 -2.84", "imaginary_wavenumber_cm⁻¹": 970}, "end": {"hydrogen_is": "a hydroxyl", "hydrogen": [{"nearest_O_Å": 0.984, "next_O_Å": 1.86, "between_those_O_Å": 2.69, "nearest_O's_metals": "Ga at 1.88 Å (4 O), Zn at 2.18 Å (4 O), Zn at 2.44 Å (4 O)", "Bader_charge_e": 0.59}]}, "end_over_the_start_eV": {"r²SCAN": 0.66, "HSE06": 0.74, "DD-PBE0": 0.77, "HISS": 0.87, "HSE06, relaxed": 0.74}, "barrier_eV": {"r²SCAN": 0.9, "HSE06": 0.96, "DD-PBE0": 1.0, "HISS": 1.13, "HSE06, relaxed": 0.96}, "barrier's_range_across_methods": {"eV": 0.23, "percent_of_their_mean": 23}, "zero-point_change_eV": -0.14, "rates": {"100 °C": {"prefactor_THz": 170.0, "log10_of_the_rate_per_second": {"r²SCAN": 2.1, "HSE06": 1.3, "DD-PBE0": 0.7, "HISS": -1.0, "HSE06, relaxed": 1.2}, "range_in_decades": 3.1, "H's_rate_over_D's": 4.3}, "250 °C": {"prefactor_THz": 43.0, "log10_of_the_rate_per_second": {"r²SCAN": 5.0, "HSE06": 4.4, "DD-PBE0": 4.0, "HISS": 2.8, "HSE06, relaxed": 4.4}, "range_in_decades": 2.2, "H's_rate_over_D's": 2.8}, "400 °C": {"prefactor_THz": 22.0, "log10_of_the_rate_per_second": {"r²SCAN": 6.6, "HSE06": 6.2, "DD-PBE0": 5.9, "HISS": 4.9, "HSE06, relaxed": 6.1}, "range_in_decades": 1.7, "H's_rate_over_D's": 2.3}}}]}, {"charge": "−1", "start": {"hydrogen_is": "H on metal", "hydrogen": [{"nearest_O_Å": 2.351, "its_metals": "Ga at 1.59 Å (3 O), Zn at 1.74 Å (3 O)", "Bader_charge_e": -0.41}]}, "search": "22 relaxations at neighbouring places, 27 NEBs and 27 saddles", "hops": [{"hop": "H moves among the metals", "saddles_on_the_way": 1, "H_moves_Å": [1.76], "film's_change": {"furthest_move": "O by 1.08 Å", "move_over_0.5_Å": "4 O", "bonds_broken": "1 Zn–O", "bonds_made": "1 Ga–O and 2 Zn–O"}, "saddle": {"its_unstable_mode_moves_most": "H", "hydrogen": [{"nearest_O_Å": 2.208, "its_metals": "Zn at 1.62 Å (3 O), Ga at 1.66 Å (4 O)", "Bader_charge_e": -0.43}], "atoms_within_3.5_Å_of_the_moving_H_xyz": "H 0.00 0.00 0.00; Zn -0.56 -1.27 -0.85; Ga 1.60 0.32 0.30; O 0.38 0.36 2.14; O 1.44 1.55 -1.07; Zn -1.30 1.19 1.87; O -2.13 -0.37 -1.60; O -0.26 -2.68 0.35; O 0.51 -1.17 -2.51; Zn 0.86 0.80 -2.74; O 2.75 -1.02 -0.58; O 2.86 0.96 1.59; O -2.11 2.65 0.81", "imaginary_wavenumber_cm⁻¹": 104}, "end": {"hydrogen_is": "H on metal", "hydrogen": [{"nearest_O_Å": 2.459, "its_metals": "Zn at 1.66 Å (3 O), Zn at 1.70 Å (4 O)", "Bader_charge_e": -0.44}]}, "end_over_the_start_eV": {"r²SCAN": 0.25, "HSE06": 0.27, "DD-PBE0": 0.3, "HISS": 0.4, "HSE06, relaxed": 0.27}, "barrier_eV": {"r²SCAN": 0.6, "HSE06": 0.59, "DD-PBE0": 0.61, "HISS": 0.65, "HSE06, relaxed": 0.6}, "barrier's_range_across_methods": {"eV": 0.06, "percent_of_their_mean": 9}, "zero-point_change_eV": -0.01, "rates": {"100 °C": {"prefactor_THz": 15.0, "log10_of_the_rate_per_second": {"r²SCAN": 5.0, "HSE06": 5.2, "DD-PBE0": 4.9, "HISS": 4.4, "HSE06, relaxed": 5.1}, "range_in_decades": 0.8, "H's_rate_over_D's": 1.0}, "250 °C": {"prefactor_THz": 14.0, "log10_of_the_rate_per_second": {"r²SCAN": 7.4, "HSE06": 7.4, "DD-PBE0": 7.3, "HISS": 6.9, "HSE06, relaxed": 7.4}, "range_in_decades": 0.6, "H's_rate_over_D's": 1.0}, "400 °C": {"prefactor_THz": 14.0, "log10_of_the_rate_per_second": {"r²SCAN": 8.7, "HSE06": 8.7, "DD-PBE0": 8.6, "HISS": 8.3, "HSE06, relaxed": 8.7}, "range_in_decades": 0.4, "H's_rate_over_D's": 1.0}}}, {"hop": "from H on metal to a hydroxyl", "saddles_on_the_way": 1, "H_moves_Å": [1.33], "film's_change": {"furthest_move": "O by 0.35 Å", "bonds_broken": "1 Zn–O", "bonds_made": "1 Zn–O"}, "saddle": {"its_unstable_mode_moves_most": "H", "hydrogen": [{"nearest_O_Å": 1.337, "next_O_Å": 2.6, "between_those_O_Å": 2.88, "nearest_O's_metals": "Ga at 1.86 Å (4 O), Zn at 1.93 Å (4 O), Zn at 2.24 Å (5 O)", "its_metals": "Ga at 1.83 Å (3 O), Zn at 2.10 Å (3 O)", "Bader_charge_e": 0.08}], "atoms_within_3.5_Å_of_the_moving_H_xyz": "H 0.00 0.00 0.00; O -0.32 0.37 1.24; Ga 1.37 0.39 -1.15; Zn -0.71 -0.87 -1.77; Zn -1.84 1.45 0.74; Ga 1.29 1.08 1.87; O 2.31 1.14 0.35; O -0.72 -2.47 -0.75; O 1.01 1.69 -2.41; Zn -0.43 -3.01 1.00; Zn -1.64 -0.79 2.64; O 2.58 -0.88 -1.91; O -3.07 0.05 1.56; O -2.34 -0.04 -2.52", "imaginary_wavenumber_cm⁻¹": 1244}, "end": {"hydrogen_is": "a hydroxyl", "hydrogen": [{"nearest_O_Å": 0.99, "next_O_Å": 2.71, "between_those_O_Å": 3.55, "nearest_O's_metals": "Ga at 1.92 Å (4 O), Zn at 1.99 Å (4 O), Zn at 2.31 Å (5 O)", "Bader_charge_e": 0.54}], "trapped_electrons": {"of_the_highest_filled_level": "Ga with 3 O has 17% (and gains 0.70 e), Zn with 3 O has 14% (and gains 0.32 e)", "closest_of_those_metals": "Ga–Zn at 2.42 Å, against 3.29 in the perfect film"}}, "end_over_the_start_eV": {"r²SCAN": 0.38, "HSE06": 0.39, "DD-PBE0": 0.45, "HISS": 0.57, "HSE06, relaxed": 0.39}, "barrier_eV": {"r²SCAN": 0.76, "HSE06": 0.8, "DD-PBE0": 0.87, "HISS": 1.02, "HSE06, relaxed": 0.8}, "barrier's_range_across_methods": {"eV": 0.26, "percent_of_their_mean": 31}, "zero-point_change_eV": -0.11, "rates": {"100 °C": {"prefactor_THz": 700.0, "log10_of_the_rate_per_second": {"r²SCAN": 4.6, "HSE06": 4.1, "DD-PBE0": 3.1, "HISS": 1.1, "HSE06, relaxed": 4.1}, "range_in_decades": 3.6, "H's_rate_over_D's": 4.2}, "250 °C": {"prefactor_THz": 200.0, "log10_of_the_rate_per_second": {"r²SCAN": 7.0, "HSE06": 6.6, "DD-PBE0": 5.9, "HISS": 4.5, "HSE06, relaxed": 6.6}, "range_in_decades": 2.5, "H's_rate_over_D's": 2.4}, "400 °C": {"prefactor_THz": 120.0, "log10_of_the_rate_per_second": {"r²SCAN": 8.4, "HSE06": 8.1, "DD-PBE0": 7.6, "HISS": 6.4, "HSE06, relaxed": 8.1}, "range_in_decades": 2.0, "H's_rate_over_D's": 2.0}}, "notes": ["At the end, in r²SCAN, the highest filled level lies over the conduction edge or within 0.3 eV of it, so in a larger cell the band may take its electrons."]}]}], "note_on_the_runs": "A run of rough relaxations has up to four, with the time of all and the steps of the longest.", "run_times": ["rough r²SCAN relaxations of a search, in our DFT code, 10 runs (157 atoms): 216 to 1,509 s each on 4 vCPUs (AMD EPYC, Intel Xeon).", "rough r²SCAN bands, with their saddles and descents, in our DFT code, 67 runs (157 atoms): 168 to 5,847 s each on 4 vCPUs (AMD EPYC, Intel Xeon).", "r²SCAN saddle search and single point, in our DFT code, 5 runs (157 atoms): 160 to 656 s each on 8 vCPUs (AMD EPYC, Intel Xeon).", "single points in HSE06, DD-PBE0, HISS, with the search for lower states, in our DFT code, 10 runs (157 atoms): 38 to 74 s each on one H100.", "HSE06 saddle search and single point, in our DFT code, 5 runs (157 atoms): 26 to 34 s each on one H100.", "r²SCAN relaxation and single point, in our DFT code, 5 runs (157 atoms): 131 to 232 s each on 8 vCPUs (AMD EPYC).", "HSE06 relaxation and single point, in our DFT code, 5 runs (157 atoms): 21 to 33 s each on one H100.", "the whole cell's rough r²SCAN force constants, by finite differences, in our DFT code, 8 runs (157 atoms): 155 to 192 s each on one H100.", "single points in r²SCAN, HSE06, DD-PBE0, HISS, with the search for lower states, in our DFT code, 2 runs (157 atoms): 48 to 49 s each on one H100."]}